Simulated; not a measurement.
{"formula": "C8H11N7O5", "space_group": "P-1", "property": "electric field gradients and quadrupole couplings", "method": {"name": "r²SCAN+rVV10", "program": "dft", "known_error": "In our tests on 74 crystals, 83 quadrupole couplings of various elements lay typically 10% from the measured ones, and within 25% four times in five, though small ones can be far off."}, "notes": ["The gradients are for atoms at rest. Vzz is the tensor's principal value of largest size. A coupling is the size of eQVzz/h, for the isotope's tabulated quadrupole moment Q (Stone, IAEA, INDC(NDS)-0833, 2021). A site's number counts its element's sites in the structure's order.", "Our tests had no ²H, and no ¹⁴N in a molecule. Where water or a CH₃, NH₃ or NH₄ group turns, a measured coupling is an average, and can be far smaller.", "The remaining notes are on the crystal's structure and ground state.", "In a crystal of molecules, the gap in r²SCAN+rVV10 was typically 35 to 45% narrower than by G₀W₀ in our tests."], "caution": "Some of these results are doubtful; see the notes after them.", "structure": {"cell": {"a": 6.444, "b": 9.093, "c": 10.234, "alpha": 94.89, "beta": 96.14, "gamma": 107.74}, "sites": [["C", "2i", 0.0154, 0.3337, 0.2792], ["C", "2i", 0.0557, 0.7851, 0.9253], ["C", "2i", 0.1282, 0.8114, 0.7212], ["C", "2i", 0.1543, 0.9212, 0.3438], ["C", "2i", 0.2235, 0.477, 0.1091], ["C", "2i", 0.3079, 0.0423, 0.8946], ["C", "2i", 0.3651, 0.1314, 0.4228], ["C", "2i", 0.4546, 0.4774, 0.1596], ["H", "2i", 0.0563, 0.8096, 0.0304], ["H", "2i", 0.0916, 0.4266, 0.3587], ["H", "2i", 0.1969, 0.8716, 0.6418], ["H", "2i", 0.1971, 0.4654, 0.0013], ["H", "2i", 0.1996, 0.5851, 0.1482], ["H", "2i", 0.238, 0.1221, 0.8465], ["H", "2i", 0.3117, 0.0643, 1.0009], ["H", "2i", 0.4734, 0.0597, 0.8701], ["H", "2i", 0.4316, 0.4204, 0.8717], ["H", "2i", 0.4671, 0.2696, 0.1735], ["H", "2i", 0.4803, 0.4904, 0.2679], ["O", "2i", 0.0389, 0.2959, 0.5718], ["O", "2i", 0.0508, 0.3036, 0.7852], ["O", "2i", 0.3902, 0.6233, 0.5293], ["O", "2i", 0.4978, 0.3423, 0.1072], ["O", "2i", 0.5165, 0.2427, 0.6335], ["N", "2i", 0.0111, 0.7634, 0.3286], ["N", "2i", 0.0577, 0.3475, 0.1511], ["N", "2i", 0.1708, 0.8827, 0.8494], ["N", "2i", 0.2177, 0.9928, 0.2386], ["N", "2i", 0.2417, 1.0016, 0.4619], ["N", "2i", 0.3568, 0.1322, 0.2911], ["N", "2i", 0.506, 0.26, 0.5153]], "relaxed_in": "r²SCAN+rVV10", "starting_structure": "a measured one from the Crystallography Open Database"}, "values": {"sites": {"C1": {"Vzz_1e21_V_per_m2": -2.63, "asymmetry": 0.37}, "C2": {"Vzz_1e21_V_per_m2": -1.9, "asymmetry": 0.29}, "C3": {"Vzz_1e21_V_per_m2": -2.77, "asymmetry": 0.36}, "C4": {"Vzz_1e21_V_per_m2": 1.54, "asymmetry": 0.06}, "C5": {"Vzz_1e21_V_per_m2": 4.07, "asymmetry": 0.11}, "C6": {"Vzz_1e21_V_per_m2": 4.03, "asymmetry": 0.04}, "C7": {"Vzz_1e21_V_per_m2": 1.44, "asymmetry": 0.08}, "C8": {"Vzz_1e21_V_per_m2": 3.41, "asymmetry": 0.5}, "H1": {"Vzz_1e21_V_per_m2": 2.71, "asymmetry": 0.1, "isotope": "2H", "quadrupole_coupling_size_MHz": 0.187, "highest_NQR_line_MHz": 0.145}, "H2": {"Vzz_1e21_V_per_m2": 2.85, "asymmetry": 0.1, "isotope": "2H", "quadrupole_coupling_size_MHz": 0.197, "highest_NQR_line_MHz": 0.153}, "H3": {"Vzz_1e21_V_per_m2": 2.77, "asymmetry": 0.09, "isotope": "2H", "quadrupole_coupling_size_MHz": 0.192, "highest_NQR_line_MHz": 0.148}, "H4": {"Vzz_1e21_V_per_m2": 2.7, "asymmetry": 0.07, "isotope": "2H", "quadrupole_coupling_size_MHz": 0.186, "highest_NQR_line_MHz": 0.143}, "H5": {"Vzz_1e21_V_per_m2": 2.7, "asymmetry": 0.07, "isotope": "2H", "quadrupole_coupling_size_MHz": 0.187, "highest_NQR_line_MHz": 0.143}, "H6": {"Vzz_1e21_V_per_m2": 2.77, "asymmetry": 0.08, "isotope": "2H", "quadrupole_coupling_size_MHz": 0.191, "highest_NQR_line_MHz": 0.147}, "H7": {"Vzz_1e21_V_per_m2": 2.77, "asymmetry": 0.07, "isotope": "2H", "quadrupole_coupling_size_MHz": 0.191, "highest_NQR_line_MHz": 0.147}, "H8": {"Vzz_1e21_V_per_m2": 2.72, "asymmetry": 0.07, "isotope": "2H", "quadrupole_coupling_size_MHz": 0.188, "highest_NQR_line_MHz": 0.144}, "H9": {"Vzz_1e21_V_per_m2": 2.71, "asymmetry": 0.09, "isotope": "2H", "quadrupole_coupling_size_MHz": 0.187, "highest_NQR_line_MHz": 0.145}, "H10": {"Vzz_1e21_V_per_m2": 3.33, "asymmetry": 0.18, "isotope": "2H", "quadrupole_coupling_size_MHz": 0.23, "highest_NQR_line_MHz": 0.183}, "H11": {"Vzz_1e21_V_per_m2": 2.64, "asymmetry": 0.06, "isotope": "2H", "quadrupole_coupling_size_MHz": 0.182, "highest_NQR_line_MHz": 0.139}, "O1": {"Vzz_1e21_V_per_m2": -22.8, "asymmetry": 0.6, "isotope": "17O", "quadrupole_coupling_size_MHz": 14.1, "highest_NQR_line_MHz": 3.99}, "O2": {"Vzz_1e21_V_per_m2": -21.9, "asymmetry": 0.73, "isotope": "17O", "quadrupole_coupling_size_MHz": 13.6, "highest_NQR_line_MHz": 3.75}, "O3": {"Vzz_1e21_V_per_m2": -22.5, "asymmetry": 0.62, "isotope": "17O", "quadrupole_coupling_size_MHz": 13.9, "highest_NQR_line_MHz": 3.93}, "O4": {"Vzz_1e21_V_per_m2": 15.8, "asymmetry": 1.0, "isotope": "17O", "quadrupole_coupling_size_MHz": 9.78, "highest_NQR_line_MHz": 2.59}, "O5": {"Vzz_1e21_V_per_m2": -22.1, "asymmetry": 0.71, "isotope": "17O", "quadrupole_coupling_size_MHz": 13.7, "highest_NQR_line_MHz": 3.79}, "N1": {"Vzz_1e21_V_per_m2": -1.97, "asymmetry": 0.26, "Vzz_axis": "at 60° to its shortest bond (to O)", "isotope": "14N", "quadrupole_coupling_size_MHz": 0.974, "highest_NQR_line_MHz": 0.794}, "N2": {"Vzz_1e21_V_per_m2": -3.98, "asymmetry": 0.11, "Vzz_axis": "at 86° to its shortest bond (to C)", "isotope": "14N", "quadrupole_coupling_size_MHz": 1.97, "highest_NQR_line_MHz": 1.53}, "N3": {"Vzz_1e21_V_per_m2": -4.21, "asymmetry": 0.08, "Vzz_axis": "at 88° to its shortest bond (to C)", "isotope": "14N", "quadrupole_coupling_size_MHz": 2.08, "highest_NQR_line_MHz": 1.6}, "N4": {"Vzz_1e21_V_per_m2": -9.0, "asymmetry": 0.36, "Vzz_axis": "at 41° to its shortest bond (to C)", "isotope": "14N", "quadrupole_coupling_size_MHz": 4.45, "highest_NQR_line_MHz": 3.73}, "N5": {"Vzz_1e21_V_per_m2": -7.81, "asymmetry": 0.0, "Vzz_axis": "at 49° to its shortest bond (to C)", "isotope": "14N", "quadrupole_coupling_size_MHz": 3.86, "highest_NQR_line_MHz": 2.9}, "N6": {"Vzz_1e21_V_per_m2": -8.51, "asymmetry": 0.41, "Vzz_axis": "at 64° to its shortest bond (to N)", "isotope": "14N", "quadrupole_coupling_size_MHz": 4.21, "highest_NQR_line_MHz": 3.59}, "N7": {"Vzz_1e21_V_per_m2": -1.82, "asymmetry": 0.29, "Vzz_axis": "at 60° to its shortest bond (to O)", "isotope": "14N", "quadrupole_coupling_size_MHz": 0.901, "highest_NQR_line_MHz": 0.741}}}, "ground_state": {"method": "r²SCAN+rVV10", "program": "dft", "energy_above_hull_meV_per_atom": 433, "magnetic_order": "none"}, "notes_on_the_results": {"notes": ["By Löwdin's projections, N4's p orbital along the axis of Vzz holds 1.54 electrons, and the two across it 1.11 each on average; N5's p orbital along the axis of Vzz holds 1.56 electrons, and the two across it 1.16 each on average; N6's p orbital along the axis of Vzz holds 1.51 electrons, and the two across it 1.12 each on average. These counts move charge from anions to cations, so they compare only between sites with like neighbours, and to about 0.03 electron. In our tests such counts followed large changes of a gradient, but not always those of about 10%.", "Where the asymmetry is near 1, Vzz's sign and axis say little.", "The remaining notes are on the crystal's structure and ground state.", "Its volume ends 9% smaller than in the measured structure from which it began. The calculation leaves out thermal and zero-point expansion."]}, "run_times": {"this_property": ["r²SCAN+rVV10 single point with electric field gradients (62 atoms, 72 k-points): 58 s on 16 vCPUs (Intel Xeon).", "r²SCAN+rVV10 single point (62 atoms, 72 k-points): 74 s on 16 vCPUs (Intel Xeon).", "Together these used 35 vCPU-minutes."]}}